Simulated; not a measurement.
{"formula": "ScNi2", "space_group": "Fd-3m", "property": "relaxed structure and ground state", "method": {"name": "r²SCAN", "program": "ABINIT 10.8.3", "in_general": "The crystal is relaxed with density functional theory in ABINIT, a plane-wave PAW code, using r²SCAN, a meta-GGA functional, with spin. DFT starts from a learned potential's guess (PET-MAD or PET-OMat) where that lies near the starting structure, and from the starting structure too where the guess goes far. A few collinear magnetic orders are tried wherever a moment survives, and the relaxation keeps the starting symmetry unless such an order lowers it. All this is at 0 K, for perfectly ordered crystals, without zero-point energy, spin–orbit coupling, a Hubbard U or long-range dispersion forces. ABINIT's PAW files are the JTH set, which was made with PBE."}, "structure": {"origin_choice": 2, "cell": {"a": 6.856}, "sites": [["Sc", "8a", 0.125, 0.125, 0.125], ["Ni", "16d", 0.5, 0.5, 0.5]], "relaxed_in": "r²SCAN", "starting_structure": "a measured one from the Crystallography Open Database", "before_relaxation": {"space_group": "Fd-3m", "origin_choice": 2, "cell": {"a": 6.906}, "sites": [["Sc", "8a", 0.125, 0.125, 0.125], ["Ni", "16d", 0.5, 0.5, 0.5]]}}, "values": {"volume_Å3_per_atom": 13.43, "density_g_per_cm3": 6.69, "formation_energy_eV_per_atom": -0.491, "band_gap_eV": 0.0, "magnetic_order": "none"}, "measured": ["Measured at an unlisted temperature: a = 6.906 Å (Izvestiya Akademii Nauk SSSR, Metally, page 203, 1984; COD 1522484). The relaxed volume is 2.2% smaller."], "notes_on_the_results": {"notes": ["Relaxed ScNi₂: space group Fd-3m, 6 atoms in the primitive cell, 13.43 Å³ per atom, 6.69 g/cm³", "Neighbours: Sc has 12 Ni at 2.84 Å and 4 Sc at 2.97 Å. Ni has 6 Ni at 2.42 Å and 6 Sc at 2.84 Å [icosahedron].", "Formation energy: −0.491 eV per atom, from hcp Sc (space group P6_3/mmc, ferromagnetic in r²SCAN, unlike the real metal; the moments lower it by about 40 meV per atom) and ferromagnetic fcc Ni (space group Fm-3m).", "Magnetism: no moments. No lower state came from starting with parallel spins. The first, coarse run had moments, which died in the relaxation.", "Band gap (r²SCAN): none, so it is a metal. The density of states at the Fermi level, averaged over about 0.1 eV, is 0.65 per eV per atom."]}, "run_times": {"this_calculation": ["ABINIT, r²SCAN single point, 5 runs (6 atoms): from 80 s (7×7×7 k-mesh, light settings) to 4.4 min (7×7×7 k-mesh, spin-polarised, light settings) on 16 vCPUs, summing to 12 min.", "The learned potential PET-OMat, finite-difference Hessian to precondition DFT's relaxation, 2 runs (6 atoms): 13 to 14 s each on 4 vCPUs (AMD EPYC).", "ABINIT, r²SCAN relaxation, 2 runs (6 atoms, 6×6×6 k-mesh, spin-polarised, 2 steps): 4.0 to 4.8 min each on 16 vCPUs (AMD EPYC).", "ABINIT, r²SCAN single point with band energies (6 atoms, 8×8×8 k-mesh, bands at 68 k-points): 3.3 min on 16 vCPUs (AMD EPYC).", "Together these used 6.6 vCPU-hours."]}}